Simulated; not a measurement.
{"formula": "C6H5ClN2O", "space_group": "P2_1/c", "property": "relaxed structure and formation energy", "method": {"name": "r²SCAN+rVV10", "program": "dft", "known_error": "On molecular and organic crystals with hydrogen in our tests, none with a Hubbard U, it put 14 formation energies 0.1 eV per atom below their measured enthalpies, and made volumes 5% too small, on average. Its competing phases and elements may have used any of our builds. Put on one zero, their energies agreed within 0.13 meV per atom in nine of ten, but about one magnetic run in fifty ended in another state."}, "notes": ["The hull is built from a list of measured and predicted phases of these elements, in the same method. Most of those were relaxed by a learned potential and then loosely by DFT, which in a few left the potential's cell as it was.", "The formation energy leaves out zero-point energy, which matters with so much hydrogen, and in our tests those of compounds rich in N–H bonds lay 0.06 to 0.19 eV per atom below their measured enthalpies.", "The cohesive energy is relative to free atoms, and not to free molecules.", "An organic compound can lie far above the hull and still keep, since its bonds change only over high barriers.", "The groups are judged by their atoms' distances, and leave out bonds to metals.", "A label such as C1 counts that element's sites, in the structure's order.", "The formation energy is relative to graphite, H₂ molecules, O₂ molecules, N₂ molecules and Cl₂ molecules.", "Our list of phases has no other structure of this formula, so none was compared.", "In a crystal of molecules, the gap in r²SCAN+rVV10 was typically 35 to 45% narrower than by G₀W₀ in our tests."], "structure": {"cell": {"a": 6.954, "b": 13.51, "c": 9.59, "beta": 135.68}, "sites": [["C", "4e", 0.0165, 0.1239, 0.1947], ["C", "4e", 0.0403, 0.5237, 0.3221], ["C", "4e", 0.149, 0.5431, 0.7232], ["C", "4e", 0.2572, 0.1546, 0.2535], ["C", "4e", 0.3218, 0.2371, 0.7778], ["C", "4e", 0.4336, 0.0803, 0.2976], ["H", "4e", 0.1129, 0.6223, 0.7117], ["H", "4e", 0.1262, 0.6786, 0.3392], ["H", "4e", 0.2255, 0.497, 0.3683], ["H", "4e", 0.3473, 0.2445, 0.5773], ["H", "4e", 0.4164, 0.128, 0.6858], ["O", "4e", 0.3344, 0.1875, 0.893], ["N", "4e", 0.3569, 0.2003, 0.6685], ["N", "4e", 0.3838, 0.5152, 0.7838], ["Cl", "4e", 0.2509, 0.611, 0.1122]], "relaxed_in": "r²SCAN+rVV10", "before_relaxation": {"source": "a measured one from the Crystallography Open Database", "space_group": "P2_1/c", "cell": {"a": 6.98, "b": 13.627, "c": 9.803, "beta": 133.55}, "sites": [["C", "4e", 0.015, 0.1228, 0.191], ["C", "4e", 0.0418, 0.5238, 0.3265], ["C", "4e", 0.1424, 0.5423, 0.7198], ["C", "4e", 0.2535, 0.1524, 0.2524], ["C", "4e", 0.3212, 0.2403, 0.7786], ["C", "4e", 0.4249, 0.0783, 0.2965], ["H", "4e", 0.1029, 0.6088, 0.7071], ["H", "4e", 0.1065, 0.6692, 0.3384], ["H", "4e", 0.2019, 0.5026, 0.3688], ["H", "4e", 0.3385, 0.2394, 0.593], ["H", "4e", 0.3877, 0.1411, 0.6786], ["O", "4e", 0.3386, 0.1924, 0.8932], ["N", "4e", 0.3528, 0.2025, 0.6708], ["N", "4e", 0.376, 0.5165, 0.7824], ["Cl", "4e", 0.2642, 0.6079, 0.1143]]}}, "values": {"formation_energy_eV_per_atom": -0.204, "energy_above_hull_meV_per_atom": 268, "cohesive_energy_eV_per_atom": 4.98, "band_gap_eV": 3.89, "gap_is_direct": false, "least_direct_gap_eV": 3.91, "density_g_per_cm3": 1.65, "volume_Å3_per_atom": 10.49, "magnetic_order": "none", "covalent_groups_of_non_metals_per_formula_unit": {"C6H5ClN2O": 1}, "dimensions_of_bonding": 0, "is_polar": false, "nearest_neighbours_Å": {"H–N": 1.02, "C–H": 1.08, "C–O": 1.24, "C–N": 1.32, "C–C": 1.39, "C–Cl": 1.74}, "neighbours": {"C1 and C2": "1 H at 1.08 Å and 2 C at 1.39 Å (C–C–C 118 to 120°)", "C3": "1 H at 1.09 Å, 1 N at 1.34 Å and 1 C at 1.39 Å (N–C–C 123°)", "C4": "3 C (1 at 1.39, 1 at 1.40 and 1 at 1.50 Å)", "C5": "1 O at 1.24 Å, 1 N at 1.33 Å (O–C–N 124°) and 1 C at 1.50 Å", "C6": "1 N at 1.32 Å, 1 C at 1.40 Å (N–C–C 124°) and 1 Cl at 1.74 Å", "H1, H2 and H3": "1 C at 1.08 to 1.09 Å", "H4": "1 N at 1.02 Å, facing 1 O at 1.94 Å (N–H···O 172°)", "H5": "1 N at 1.03 Å, facing 1 N at 1.94 Å (N–H···N 159°)", "O": "1 C at 1.24 Å", "N1": "2 H at 1.02 and 1.03 Å (118° apart) and 1 C at 1.33 Å", "N2": "2 C at 1.32 and 1.34 Å (118° apart)", "Cl": "1 C at 1.74 Å"}, "lowest_mixture_of_other_formulas": [{"formula": "NH4Cl", "space_group": "P-43m", "share_of_atoms": 0.4, "formation_energy_eV_per_atom": -0.706, "structure_is_from": "the Materials Project"}, {"formula": "C", "share_of_atoms": 0.333}, {"formula": "C3H3O3N3", "space_group": "C2/c", "share_of_atoms": 0.267, "formation_energy_eV_per_atom": -0.711, "structure_is_from": "the Materials Project"}], "energy_above_that_mixture_meV_per_atom": 268}, "measured": ["Measured at an unlisted temperature: a = 6.980 Å, b = 13.627 Å, c = 9.803 Å and β = 133.55° (Hua et al., Acta Crystallographica E, 2009; COD 2220873). The relaxed volume is 6.8% smaller. In the measured cell, the relaxed fractional coordinates put every atom but H within 0.10 Å of its measured place, and every H within 0.24 Å. A measured place of H is often rough, above all where it was found with X-rays, which hardly see H and put it too near the atom that it is bonded to.", "Measured: volume 11.26 Å³/atom (293 K, diffraction)."], "notes_on_the_results": {"notes": ["DFT reaches this structure both by itself and after a learned potential has taken the relaxation's first steps. No distortion of lower symmetry was looked for, except any that an order of spins or orbitals brings, so the crystal may be unstable against one.", "Its volume ends 7% smaller than in the measured structure from which it began. The calculation leaves out thermal and zero-point expansion.", "The strongest bonds, judged by their lengths, form separate C₆H₅ON₂Cl groups, and the shortest contact between those is H–O at 1.94 Å. Between atoms other than H it is N–N at 2.92 Å.", "The relaxed crystal is itself among the listed phases, and the Materials Project or the COD lists a sample in its space group.", "No moments survive from a start with parallel spins.", "The band gap is indirect, from Γ to a point near k = (0.2, 0, −0.33). At their nearest, the two edges' k-points lie 0.22 Å⁻¹ apart. The least direct gap lies at Γ. Here k is in the reciprocal axes of the conventional cell."]}, "run_times": {"relaxation_and_ground_state": ["The learned potential PET-MAD, first guess at the structure, which DFT may not use (60 atoms): 27 s on 4 vCPUs (AMD EPYC).", "r²SCAN+rVV10 single point, 2 runs (60 atoms, 16 k-points, spin-polarised): 53 to 59 s each on 4 vCPUs.", "r²SCAN+rVV10 relaxation, 2 runs (60 atoms, 16 k-points): 6 s (2 steps) and 39 s (14 steps) on 16 vCPUs (AMD EPYC).", "r²SCAN+rVV10 relaxation, 2 runs (60 atoms): 4 s (64 k-points, 2 steps) and 6 s (8 k-points, 11 steps) on one H100 GPU.", "r²SCAN+rVV10 relaxation (60 atoms, 8 k-points, 2 steps): 22 s on 4 vCPUs (Intel Xeon Platinum 8175M).", "r²SCAN+rVV10 single point with band energies (60 atoms, 16 k-points, bands at 87 k-points): 3 s on one H100 GPU.", "r²SCAN+rVV10 single point with band energies (60 atoms, 16 k-points, bands at 21 k-points): 60 s on 4 vCPUs (Intel Xeon Platinum 8124M).", "Together these used 27 vCPU-minutes and 13 s of an H100."]}}